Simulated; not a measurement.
{"formula": "HfMn6Co6", "space_group": "Immm", "property": "Bader charges", "method": {"name": "r²SCAN, with Bader's analysis of the density", "program": "our DFT code", "known_error": "In our tests on over 100 crystals, our DFT code's and VASP's mean charges of an element differed by 0.01 e in the median, and by about 0.3 e at most, in perchlorates, where our DFT code's match a calculation with all the electrons."}, "notes": ["Sites are numbered by element in the order of the structure's list, and are given only where an element's atoms differ by 0.05 e or more.", "A Bader charge is not an oxidation state: in a salt it's usually smaller, and in an alloy it also counts how the atoms share the space.", "Our own script averages the atoms' charges, and gives any maximum of the density on a bond between two like atoms of a non-metal or metalloid to those atoms.", "Electrons between the atoms, as in an electride, count as an atom's unless the density has a maximum there.", "The values leave out spin–orbit coupling.", "The remaining notes are on the crystal's structure and ground state.", "r²SCAN puts the magnetic metals Cr, Fe and Co too low in energy beside many of their compounds, so one that has been made can seem unstable, most of all where that element is among its competing phases.", "r²SCAN can give a metal moments that are too large, or that the real one lacks, and can choose the wrong order.", "r²SCAN's large moments on Mn made several metals' volumes over 5% too large in our tests."], "values": {"mean_charges_e": {"Hf": 1.43, "Mn": 0.24, "Co": -0.48}, "charges_of_unlike_sites_e": {"Mn1": 0.31, "Mn2": 0.27, "Mn3": 0.15}, "mean_basin_volumes_Å3": {"Hf": 15.0, "Mn": 12.9, "Co": 13.2}}, "structure": {"cell": {"a": 4.854, "b": 8.54, "c": 8.266}, "sites": [["Hf", "2a", 0, 0, 0], ["Mn", "4g", 0, 0.3449, 0], ["Mn", "4i", 0, 0, 0.3435], ["Mn", "4j", 0.5, 0, 0.1861], ["Co", "4h", 0, 0.2631, 0.5], ["Co", "8k", 0.25, 0.25, 0.25]], "relaxed_in": "r²SCAN", "starting_structure": "a calculated one from the Alexandria database"}, "ground_state": {"method": "r²SCAN", "program": "our DFT code", "energy_above_hull_meV_per_atom": 168, "magnetic_order": "ferrimagnetic"}, "run_times": {"this_property": ["Our DFT code, r²SCAN single point with Bader charges (13 atoms, 540 k-points, spin-polarised): 1.9 min on 16 vCPUs (Intel Xeon)."]}}